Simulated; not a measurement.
{"material": "amorphous SiO₂/largely crystalline HfO₂ with an oxide layer of 75% Li and 25% Y", "family": "dipole layers between amorphous silica and largely crystalline hafnia", "design": {"dopant": "Y", "codopant": "Li", "share": 75}, "added_cations_1e14_per_cm2": {"Li": 5.44, "Y": 1.81}, "method": "Learned potentials made this structure. NEP89 quenched the two films, and PET-MAD relaxed them, and then, with every mass set to 25 u, melted the middle of the stack at 5000 K, held it at 3200 K for 4.5 ps, cooled it to 1400 K in 9 ps and then to 100 K, and relaxed it. r²SCAN at 500 eV (PAW, Γ point, dipole correction) then relaxed it for up to 12 steps, towards 0.12 eV/Å. Atoms tagged 0 stayed where the potentials put them, and those tagged 2 moved as one body. The undoped stacks' and crystalline oxides' values were calculated beforehand in the DFT code, with the same PAW files. A threshold shift is the vacuum step of a blank, which is the same stack with a layer of HfO₂, less this stack's.", "check_against_measurements": "This method missed its check: for six elements, differences between mean shifts were 0.32 V off, where 0.25 was allowed and predicting no change gives 0.44. That supports a large change's direction, and not its size. The other quantities are unchecked. No measured shift was compared for Li. Measured with Y alone, in other stacks: −0.14 V for 0.1 nm of its oxide, and −0.22 V for 0.7 nm (Zheng et al., IEEE Transactions on Electron Devices, 2022).", "limits": "There is no silicon channel, gate metal or fixed charge, and the layer was put at the interface by hand. The potentials have no explicit long-range electrostatics. PET-MAD's energies favour large dipoles more than r²SCAN's do, so it probably exaggerates differences between layers. The slab's free faces can set its gap. The melt's height is fixed by an assumed volume for each oxide, which the added thickness mostly repeats.", "note": "This is one small glass. Its step scatters from glass to glass by 0.6 to 1.2 V, depending on the layer, so only the mean of many is a prediction. A state's shares are as the DFT code divides it among the atoms, and another division would give other shares.", "zero_of_the_shifts": "The blank only adds HfO₂ to HfO₂, which should shift nothing, yet its vacuum step lies 0.26 ± 0.05 V from that of the stack with no layer, for an unknown cause. So the zero of these shifts is unsure by about that much, and those from the blank were mostly more negative than the measured ones.", "threshold_shift_of_all_cells_V": {"mean": -0.751, "standard_error": 0.082, "cells": 127, "mean_from_the_stack_with_no_layer": -0.49}, "r2SCAN": {"vacuum_step_hafnia_less_silica_eV": -1.075, "slab_gap_eV": 3.853, "highest_filled_state_shares": {"O": 0.93, "Si": 0.04, "Hf": 0.0, "Li": 0.02, "Y": 0.0}, "lowest_empty_state_shares": {"O": 0.53, "Si": 0.0, "Hf": 0.46, "Li": 0.0, "Y": 0.0}, "threshold_shift_V": -1.311, "largest_force_left_eV_per_angstrom": 0.088, "dopants": {"Li": {"effective_coordination_number": 2.7, "oxygen_bond_angstrom": 1.946, "share_of_its_oxygens_on_Si": 0.76, "share_of_its_oxygens_on_Hf": 0.65}, "Y": {"effective_coordination_number": 5.3, "oxygen_bond_angstrom": 2.271, "share_of_its_oxygens_on_Si": 0.56, "share_of_its_oxygens_on_Hf": 0.67}}, "Si_O_Si_bridges": 39, "oxygens_on_one_Si": 18, "O_O_bonds": 0}, "structure_from_the_learned_potentials": {"cell_angstrom": [10.5, 10.5, 28.0], "elements": "O Si Si Si O O O Si O O O Si Si O Si O Si Si Si O Si O O Si O O O Si Si O O O O O Si O O Si O O Si O O O O Si O O Si O O O O Si O Si O O O Si Si O O Si O O O O O O O O Hf O O Hf O O O O Hf O O Hf Hf O Hf O O O Hf O Hf O O O O O Hf O Hf O O O Hf O O Hf O O Hf Hf O O Hf O O O O Hf Hf O O O O Hf O Hf O O Hf O O O Hf O O O Hf O Hf O O Hf Li O Li O Li Y O Y Li Li Li O O O", "tags": "11100011111001000110111001011001110001011000001100101011000001110010000121212211121221122211111221212111221211112122221122111122221211222222112111111111111111", "positions_angstrom": [[4.684, 0.636, 10.749], [3.362, 4.209, 11.357], [6.324, 7.47, 9.163], [1.159, 3.825, 5.976], [6.919, 7.622, 5.991], [6.469, 1.469, 6.213], [10.093, 4.276, 9.995], [0.136, 4.115, 11.597], [7.894, 5.469, 14.376], [7.528, 2.164, 10.533], [6.268, 6.587, 12.771], [8.874, 3.632, 6.301], [10.361, 4.846, 8.476], [4.134, 8.145, 18.192], [3.841, 4.795, 5.78], [1.033, 4.197, 7.562], [7.846, 0.888, 6.89], [8.154, 0.754, 10.011], [4.332, 9.683, 10.102], [4.77, 3.497, 5.38], [6.354, 6.014, 14.316], [9.779, 0.911, 9.982], [10.195, 4.382, 14.9], [8.081, 8.376, 6.875], [1.217, 0.791, 8.212], [9.91, 5.297, 12.487], [1.856, 8.238, 7.393], [4.235, 1.44, 17.256], [0.493, 0.006, 9.43], [8.982, 2.022, 6.594], [10.392, 9.069, 8.845], [2.752, 10.16, 13.063], [6.6, 6.319, 10.26], [4.169, 5.599, 11.598], [2.26, 1.358, 7.11], [3.602, 4.779, 7.379], [3.718, 9.927, 8.603], [1.996, 9.286, 11.816], [2.317, 4.683, 5.187], [5.343, 4.762, 14.576], [3.924, 9.27, 13.898], [7.567, 8.204, 8.435], [1.594, 2.268, 5.961], [10.159, 4.002, 5.35], [4.715, 6.122, 5.458], [6.066, 3.047, 6.264], [1.765, 4.409, 11.506], [5.587, 8.678, 9.912], [0.318, 7.854, 7.869], [0.245, 6.421, 8.642], [1.472, 10.473, 10.747], [8.157, 9.908, 6.334], [3.313, 7.787, 14.166], [4.162, 3.597, 8.321], [10.307, 2.687, 12.216], [5.805, 5.662, 11.545], [7.372, 3.883, 5.739], [3.384, 2.216, 7.922], [7.768, 0.681, 8.476], [3.17, 9.232, 7.227], [5.41, 7.195, 6.468], [3.9, 3.831, 9.852], [6.348, 4.148, 11.528], [9.485, 5.613, 14.063], [5.585, 6.609, 7.983], [2.811, 0.039, 6.333], [3.3, 8.766, 10.965], [9.612, 7.793, 6.748], [8.996, 4.578, 7.624], [4.389, 8.449, 6.536], [5.712, 3.369, 7.836], [3.866, 2.921, 12.209], [4.268, 0.1, 22.384], [7.01, 2.001, 19.212], [5.74, 0.101, 20.999], [0.642, 0.489, 17.693], [2.975, 8.858, 22.756], [8.26, 7.099, 20.805], [5.323, 9.612, 13.193], [3.815, 2.858, 17.941], [8.992, 8.68, 15.526], [8.264, 3.6, 20.806], [2.503, 4.163, 16.162], [4.268, 3.6, 22.387], [6.852, 5.353, 21.291], [10.028, 7.116, 18.404], [5.789, 2.174, 11.658], [5.735, 7.102, 20.997], [0.169, 1.85, 22.807], [0.168, 8.852, 22.81], [3.665, 9.848, 18.913], [9.294, 1.11, 18.133], [7.5, 0.198, 18.428], [7.554, 10.088, 16.581], [10.073, 3.855, 17.99], [3.015, 0.101, 20.798], [5.416, 8.849, 22.812], [1.683, 9.134, 19.052], [9.52, 3.6, 22.387], [8.995, 1.504, 14.828], [1.602, 5.355, 21.285], [0.01, 9.545, 16.494], [4.904, 1.924, 15.874], [7.654, 3.332, 16.818], [1.605, 1.852, 21.284], [0.484, 7.104, 20.994], [0.833, 2.114, 16.517], [6.855, 1.85, 21.292], [1.452, 1.862, 19.134], [4.628, 5.771, 17.191], [4.452, 4.1, 16.229], [1.436, 7.189, 18.308], [5.74, 3.602, 21.0], [1.816, 5.337, 19.028], [1.604, 8.853, 21.283], [0.489, 0.102, 20.994], [0.166, 5.352, 22.81], [5.413, 5.352, 22.813], [2.899, 0.44, 17.403], [8.206, 3.566, 18.688], [9.518, 7.101, 22.387], [8.266, 0.094, 20.806], [8.019, 7.422, 16.681], [0.893, 8.348, 12.35], [5.234, 0.455, 18.132], [4.099, 7.552, 16.131], [3.013, 3.603, 20.803], [9.523, 0.098, 22.386], [8.226, 5.353, 22.76], [8.229, 1.853, 22.762], [8.107, 7.117, 18.562], [2.973, 5.357, 22.756], [8.147, 9.562, 13.949], [4.314, 9.618, 15.495], [6.853, 8.851, 21.29], [3.008, 7.11, 20.801], [0.487, 3.603, 20.994], [2.976, 1.854, 22.756], [4.265, 7.103, 22.385], [5.416, 1.85, 22.813], [9.431, 2.908, 16.025], [7.13, 8.826, 19.158], [8.226, 8.85, 22.763], [1.671, 3.538, 18.022], [4.527, 6.445, 18.977], [2.121, 7.179, 16.536], [2.978, 1.23, 11.84], [5.887, 7.239, 15.227], [1.434, 3.575, 14.811], [6.333, 0.224, 14.869], [9.955, 7.086, 14.55], [8.931, 0.972, 12.795], [6.927, 8.976, 12.386], [7.831, 4.001, 10.241], [1.331, 7.539, 13.956], [7.825, 10.202, 11.154], [7.254, 5.335, 19.071], [6.759, 1.623, 13.194]]}, "structure_after_r2SCAN": {"cell_angstrom": [10.5, 10.5, 28.0], "elements": "O Si Si Si O O O Si O O O Si Si O Si O Si Si Si O Si O O Si O O O Si Si O O O O O Si O O Si O O Si O O O O Si O O Si O O O O Si O Si O O O Si Si O O Si O O O O O O O O Hf O O Hf O O O O Hf O O Hf Hf O Hf O O O Hf O Hf O O O O O Hf O Hf O O O Hf O O Hf O O Hf Hf O O Hf O O O O Hf Hf O O O O Hf O Hf O O Hf O O O Hf O O O Hf O Hf O O Hf Li O Li O Li Y O Y Li Li Li O O O", "tags": "11100011111001000110111001011001110001011000001100101011000001110010000121212211121221122211111221212111221211112122221122111122221211222222112111111111111111", "positions_angstrom": [[4.747, 0.645, 10.716], [3.473, 4.228, 11.37], [6.339, 7.451, 9.158], [1.159, 3.825, 5.976], [6.919, 7.622, 5.991], [6.469, 1.469, 6.213], [10.144, 4.301, 10.007], [0.25, 4.163, 11.59], [8.122, 5.558, 14.364], [7.58, 2.2, 10.491], [6.468, 6.626, 12.72], [8.874, 3.632, 6.301], [10.361, 4.846, 8.476], [4.471, 8.265, 18.123], [3.841, 4.795, 5.78], [1.033, 4.197, 7.562], [7.846, 0.888, 6.89], [8.182, 0.771, 9.999], [4.372, 9.689, 10.086], [4.77, 3.497, 5.38], [6.595, 6.108, 14.278], [9.808, 0.906, 9.995], [10.428, 4.43, 14.89], [8.081, 8.376, 6.875], [1.217, 0.791, 8.212], [10.081, 5.364, 12.488], [1.856, 8.238, 7.393], [4.572, 1.565, 17.243], [0.515, -0.002, 9.433], [8.982, 2.022, 6.594], [10.392, 9.069, 8.845], [2.901, 10.229, 13.043], [6.657, 6.285, 10.225], [4.291, 5.607, 11.64], [2.26, 1.358, 7.11], [3.602, 4.779, 7.379], [3.718, 9.927, 8.603], [2.08, 9.338, 11.847], [2.317, 4.683, 5.187], [5.58, 4.864, 14.544], [4.104, 9.355, 13.85], [7.567, 8.204, 8.435], [1.594, 2.268, 5.961], [10.159, 4.002, 5.35], [4.715, 6.122, 5.458], [6.066, 3.047, 6.264], [1.878, 4.435, 11.494], [5.601, 8.654, 9.908], [0.318, 7.854, 7.869], [0.245, 6.421, 8.642], [1.504, 10.473, 10.747], [8.157, 9.908, 6.334], [3.541, 7.856, 14.124], [4.162, 3.597, 8.321], [10.412, 2.732, 12.176], [5.925, 5.659, 11.557], [7.372, 3.883, 5.739], [3.384, 2.216, 7.922], [7.768, 0.681, 8.476], [3.17, 9.232, 7.227], [5.41, 7.195, 6.468], [3.949, 3.864, 9.851], [6.447, 4.14, 11.566], [9.716, 5.675, 14.076], [5.585, 6.609, 7.983], [2.811, 0.039, 6.333], [3.345, 8.784, 10.972], [9.612, 7.793, 6.748], [8.996, 4.578, 7.624], [4.389, 8.449, 6.536], [5.712, 3.369, 7.836], [3.981, 2.928, 12.204], [4.666, 0.238, 22.362], [7.381, 2.129, 19.196], [6.138, 0.239, 20.977], [0.999, 0.58, 17.656], [3.374, 8.995, 22.734], [8.659, 7.237, 20.783], [5.49, 9.704, 13.127], [4.158, 2.98, 17.926], [9.271, 8.791, 15.503], [8.662, 3.738, 20.784], [2.789, 4.272, 16.14], [4.666, 3.738, 22.365], [7.25, 5.491, 21.269], [10.376, 7.259, 18.388], [5.908, 2.145, 11.678], [6.134, 7.239, 20.975], [0.567, 1.988, 22.785], [0.567, 8.99, 22.788], [4.03, 9.955, 18.892], [9.639, 1.224, 18.041], [7.842, 0.333, 18.379], [7.853, 10.197, 16.544], [10.403, 3.962, 17.966], [3.413, 0.239, 20.776], [5.814, 8.987, 22.79], [2.05, 9.271, 19.024], [9.918, 3.738, 22.365], [9.295, 1.529, 14.783], [2.0, 5.493, 21.263], [0.316, 9.649, 16.464], [5.208, 2.013, 15.84], [7.978, 3.403, 16.803], [2.003, 1.99, 21.262], [0.882, 7.242, 20.972], [1.168, 2.197, 16.476], [7.254, 1.988, 21.27], [1.789, 1.98, 19.103], [4.917, 5.87, 17.136], [4.731, 4.189, 16.204], [1.779, 7.313, 18.305], [6.138, 3.739, 20.978], [2.161, 5.459, 19.012], [2.002, 8.991, 21.26], [0.887, 0.24, 20.971], [0.565, 5.49, 22.788], [5.812, 5.49, 22.791], [3.25, 0.558, 17.4], [8.536, 3.708, 18.655], [9.916, 7.239, 22.365], [8.664, 0.232, 20.784], [8.307, 7.542, 16.672], [0.992, 8.434, 12.462], [5.586, 0.584, 18.106], [4.362, 7.64, 16.081], [3.411, 3.741, 20.781], [9.921, 0.236, 22.364], [8.625, 5.491, 22.738], [8.627, 1.991, 22.74], [8.459, 7.259, 18.545], [3.371, 5.495, 22.734], [8.352, 9.6, 13.923], [4.518, 9.702, 15.443], [7.252, 8.989, 21.268], [3.407, 7.248, 20.779], [0.886, 3.741, 20.972], [3.375, 1.992, 22.733], [4.663, 7.241, 22.363], [5.815, 1.988, 22.791], [9.732, 2.901, 16.005], [7.51, 8.973, 19.135], [8.625, 8.988, 22.741], [1.965, 3.66, 18.001], [4.884, 6.553, 18.904], [2.4, 7.266, 16.517], [3.074, 1.273, 11.772], [6.15, 7.36, 15.168], [1.702, 3.692, 14.812], [6.55, 0.24, 14.846], [10.202, 7.131, 14.588], [9.098, 1.006, 12.758], [7.093, 8.972, 12.38], [7.948, 4.019, 10.307], [1.558, 7.607, 14.035], [7.839, 10.249, 11.158], [7.609, 5.476, 19.047], [6.942, 1.662, 13.198]]}, "run_times": ["melt and quench of 2 cells with the learned potential PET-MAD, 64 runs (158 atoms): 1,985 to 5,179 s each on 4 vCPUs (AMD EPYC, Intel Xeon).", "r²SCAN relaxation, 127 runs (158 atoms): 90 to 595 s each on 16 vCPUs (AMD EPYC, Intel Xeon).", "HSE06 single point, 4 runs (158 atoms): 403 to 1,016 s each on 16 vCPUs (AMD EPYC, Intel Xeon)."]}